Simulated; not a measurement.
{"formula": "BaRuV2O8", "space_group": "C2/m", "property": "Mössbauer parameters", "of": {"nucleus": "99Ru"}, "method": {"name": "r²SCAN", "program": "dft", "known_error": "In our tests its isomer shifts missed 11 measured ones by 0.06 mm/s on average, of a range of 1.9."}, "notes": ["The parameters are for atoms at rest. Velocities are for the γ ray of 89.4 keV. The coupling is eQVzz, for the excited level's tabulated quadrupole moment Q of +231 mb (Stone, IAEA, INDC(NDS)-0833, 2021).", "The hyperfine field rests on the calculated magnetic order, leaves out its orbital and dipolar parts, which can be as large, and isn't given as a value. In our tests on two oxides, with parallel spins, it was 0.9 and 2.9 times the measured one.", "The isomer shift is against Ru metal, from the density at the nucleus by a straight line that is fitted to the measured shifts of 11 sites. Four of those are complex ions, which we calculated in salts of our own choice. We haven't compared this nucleus's calculated couplings with measured ones.", "The gradients are those of the magnetic state, whose order, uneven filling of the orbitals or slight distortion can give a site a gradient or an asymmetry that the structure's symmetry forbids.", "The gradient at Ru depends on how its open d shell is filled, which spin–orbit coupling, left out here, can change. In our tests on four salts of Fe with nearly degenerate d orbitals, the splittings were mostly 1.6 to 3 times too large.", "The remaining notes are on the crystal's structure and ground state.", "r²SCAN can choose the wrong magnetic order, or give one to a crystal that really has none."], "caution": "The crystal's structure or ground state is in some doubt; see the notes after the results.", "values": {"sites": {"Ru": {"isomer_shift_mm_per_s": -0.18, "quadrupole_coupling_mm_per_s": 1.1, "Vzz_1e21_V_per_m2": 14.2, "asymmetry": 0.23, "Vzz_axis": "towards a neighbouring O", "contact_hyperfine_field_T": null}}}, "structure": {"cell": {"a": 8.65, "b": 5.595, "c": 7.59, "beta": 93.69}, "sites": [["Ba", "2a", 0, 0, 0], ["Ru", "2c", 0, 0, 0.5], ["V", "4i", 0.3714, 0, 0.7048], ["O", "4i", 0.2252, 0, 0.5477], ["O", "4i", 0.3115, 0, 0.9077], ["O", "8j", -0.0152, 0.241, 0.6854]], "relaxed_in": "r²SCAN", "starting_structure": "a calculated one from the Open Quantum Materials Database"}, "ground_state": {"method": "r²SCAN", "program": "dft", "energy_above_hull_meV_per_atom": 26, "magnetic_order": "ferromagnetic", "kind_of_order_is_decided_in_this_method": false}, "notes_on_the_results": {"notes": ["At Ru the calculation gives a contact hyperfine field of −36.7 T, counted as positive along the crystal's net spin moment.", "By Löwdin's projections, Ru's d orbitals hold 6.07 electrons, and dxy + dx²−y² − (dxz + dyz)/2 − dz² is +0.51, with z along the axis of Vzz. These counts move charge from anions to cations, so they compare only between sites with like neighbours, and to about 0.03 electron. A positive imbalance makes Vzz more positive, but uneven p orbitals, which aren't counted, often outweigh it.", "The remaining notes are on the crystal's structure and ground state.", "A distortion to a lower symmetry strains the crystal by up to 0.6% and shifts atoms by up to 0.04 Å, which is averaged out in the structure that is given.", "Without a U, the gap in r²SCAN of a compound with moments on an open d shell can be several times too narrow.", "The ground state leaves out spin–orbit coupling, which is strong on Ru, and can change or remove the moments, and with them the order and any gap."]}, "run_times": {"this_property": ["r²SCAN single point with electric field gradients (24 atoms, 288 k-points, spin-polarised): 2.5 min on 16 vCPUs (Intel Xeon).", "r²SCAN single point (24 atoms, 288 k-points, spin-polarised): 3.4 min on 16 vCPUs (Intel Xeon).", "Together these used 93 vCPU-minutes."]}}